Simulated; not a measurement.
{"series": "HCOOH* + O* → HCOO* + OH*, on the clean faces of conductors", "what_changes": "the face", "about": "These values are gathered from the members' own records, and the series may have further members that aren't given here. A pair of members is compared in the methods that have both. The methods disagree on it if two put it in opposite orders, each by more than any stated margin, and it's otherwise too close to tell if one is within that margin. Signs are counted likewise. A percentage is null where the mean size is within the margin. Agreement between methods doesn't show that they're right.", "quantities": [{"quantity": "the reaction's energy, in eV", "methods_and_checks": ["Plane-wave PAW DFT. rev-vdW-DF2 made the structures and vibrations, from starts that learned potentials proposed, and r²SCAN+rVV10, optB88-vdW and RPBE are single points on those structures. optB88-vdW is close kin to rev-vdW-DF2, so their agreement shows little, and RPBE has no dispersion, so it binds large fragments too weakly. A star marks what is adsorbed. Each fragment is alone in its cell on a clean face, where a film that grows is crowded and rough. Energies are electronic, with no zero-point energy unless they say so. Against 9 binding energies of H, O and small molecules on Ru, Rh and Ir, derived from measurements, the mean absolute error was 0.33 eV (29% of the mean size) in rev-vdW-DF2, 0.49 (43%) in r²SCAN+rVV10, 0.33 (29%) in optB88-vdW and 0.29 (25%) in RPBE. In rev-vdW-DF2, all of them were too strong. RPBE's error is mostly that of NH₃ and two alkanes, which it binds too weakly or not at all. In rev-vdW-DF2, 7 differences between them of over 0.2 eV (0.61 on average) were 25% off, and 100% had the right sign. So rev-vdW-DF2 missed our pass mark (0.2 eV and 25%, with differences under 50% off and 85% right in sign). Trends between faces are barely tested. No measured case had a halogen, a precursor or a large ligand, or was on Mo or a compound."], "members": [{"member": "Mo(110)", "rev-vdW-DF2": -0.02, "r²SCAN+rVV10": -0.07, "optB88-vdW": 0.0, "RPBE": 0.04}, {"member": "Mo(111)", "rev-vdW-DF2": -0.44, "r²SCAN+rVV10": -0.55, "optB88-vdW": -0.5, "RPBE": -0.68}, {"member": "Mo(321)", "rev-vdW-DF2": -0.62, "r²SCAN+rVV10": -0.64, "optB88-vdW": -0.71, "RPBE": -0.82}, {"member": "Ru(0001)", "rev-vdW-DF2": -0.34, "r²SCAN+rVV10": -0.42, "optB88-vdW": -0.36, "RPBE": -0.19}, {"member": "Ru(10-11)", "rev-vdW-DF2": -0.45, "r²SCAN+rVV10": -0.47, "optB88-vdW": -0.53, "RPBE": -0.72}, {"member": "Ru(10-15)", "rev-vdW-DF2": -0.86, "r²SCAN+rVV10": -0.88, "optB88-vdW": -0.93, "RPBE": -1.0}, {"member": "W(110)", "rev-vdW-DF2": 0.19, "r²SCAN+rVV10": 0.17, "optB88-vdW": 0.2, "RPBE": 0.29}], "agreement": {"margin": 0.05, "all methods but RPBE": {"on_each_member's_sign": {"agree": 6, "disagree": 0, "too_close_to_tell": 1}, "on_each_pair's_order": {"agree": 19, "disagree": 0, "too_close_to_tell": 2}}, "all methods": {"on_each_member's_sign": {"agree": 6, "disagree": 0, "too_close_to_tell": 1}, "on_each_pair's_order": {"agree": 19, "disagree": 0, "too_close_to_tell": 2}}, "r²SCAN+rVV10 against rev-vdW-DF2": {"on_each_member's_sign": {"agree": 6, "disagree": 0, "too_close_to_tell": 1}, "on_each_pair's_order": {"agree": 19, "disagree": 0, "too_close_to_tell": 2}, "mean_difference": -0.0457, "mean_absolute_difference_as_percent_of_the_mean_size": 11.0, "mean_absolute_difference_in_changes_between_members_as_percent_of_their_mean_size": 9.4}, "optB88-vdW against rev-vdW-DF2": {"on_each_member's_sign": {"agree": 6, "disagree": 0, "too_close_to_tell": 1}, "on_each_pair's_order": {"agree": 20, "disagree": 0, "too_close_to_tell": 1}, "mean_difference": -0.0414, "mean_absolute_difference_as_percent_of_the_mean_size": 12.0, "mean_absolute_difference_in_changes_between_members_as_percent_of_their_mean_size": 12.6}, "RPBE against rev-vdW-DF2": {"on_each_member's_sign": {"agree": 6, "disagree": 0, "too_close_to_tell": 1}, "on_each_pair's_order": {"agree": 20, "disagree": 0, "too_close_to_tell": 1}, "mean_difference": -0.0771, "mean_absolute_difference_as_percent_of_the_mean_size": 39.7, "mean_absolute_difference_in_changes_between_members_as_percent_of_their_mean_size": 49.3}}}, {"quantity": "the barrier, as the rise from the reactants to the highest of them, the top and the products, in eV", "methods_and_checks": ["Plane-wave PAW DFT. rev-vdW-DF2 made the structures and vibrations, from starts that learned potentials proposed, and r²SCAN+rVV10, optB88-vdW and RPBE are single points on those structures. optB88-vdW is close kin to rev-vdW-DF2, so their agreement shows little, and RPBE has no dispersion, so it binds large fragments too weakly. A star marks what is adsorbed. Each fragment is alone in its cell on a clean face, where a film that grows is crowded and rough. Energies are electronic, with no zero-point energy unless they say so. Against 15 barriers of small molecules on Ru, Rh, Ir and NiAl, derived from measurements (three are those of functionals that match molecular beams, one of them RPBE), the mean absolute error was 0.41 eV (46% of the mean size) in rev-vdW-DF2, 0.50 (55%) in r²SCAN+rVV10, 0.35 (39%) in optB88-vdW and 0.16 (18%) in RPBE. On average rev-vdW-DF2 put the 7 from the gas 0.56 eV (77%) too low, the 5 splittings on the surface 0.29 eV (31%) too low and the 3 recombinations 0.28 eV (22%) too high. In rev-vdW-DF2, 29 differences between them of over 0.2 eV (0.87 on average) were 58% off, and 86% had the right sign. So rev-vdW-DF2 missed our pass mark (0.2 eV and 25%, with differences under 50% off and 85% right in sign). RPBE met it. Trends between faces are barely tested. No measured case had a halogen, a precursor or a large ligand, or was on Mo or a silicide."], "members": [{"member": "Mo(110)", "rev-vdW-DF2": 0.26, "r²SCAN+rVV10": 0.23, "optB88-vdW": 0.32, "RPBE": 0.33}, {"member": "Mo(111)", "rev-vdW-DF2": 0.01, "r²SCAN+rVV10": 0.03, "optB88-vdW": 0.02, "RPBE": 0.0}, {"member": "Mo(321)", "rev-vdW-DF2": 0.16, "r²SCAN+rVV10": 0.24, "optB88-vdW": 0.17, "RPBE": 0.4}, {"member": "Ru(0001)", "r²SCAN+rVV10": 0.54, "optB88-vdW": 0.44, "RPBE": 0.45}, {"member": "Ru(10-11)", "rev-vdW-DF2": 0.16, "r²SCAN+rVV10": 0.2, "optB88-vdW": 0.11, "RPBE": 0.0}, {"member": "Ru(10-15)", "rev-vdW-DF2": 0.4, "r²SCAN+rVV10": 0.47, "optB88-vdW": 0.36, "RPBE": 0.4}, {"member": "W(110)", "rev-vdW-DF2": 0.41, "r²SCAN+rVV10": 0.38, "optB88-vdW": 0.47, "RPBE": 0.47}]}]}